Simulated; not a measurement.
{"formula": "La2PtAl6Ge4", "space_group": "R-3m", "property": "Bader charges", "method": {"name": "r²SCAN, with Bader's analysis of the density", "program": "our DFT code", "known_error": "In our tests on over 100 crystals, our DFT code's and VASP's mean charges of an element differed by 0.01 e in the median, and by about 0.3 e at most, in perchlorates, where our DFT code's match a calculation with all the electrons."}, "notes": ["Sites are numbered by element in the order of the structure's list, and are given only where an element's atoms differ by 0.05 e or more.", "A Bader charge is not an oxidation state: in a salt it's usually smaller, and in an alloy it also counts how the atoms share the space.", "Our own script averages the atoms' charges, and gives any maximum of the density on a bond between two like atoms of a non-metal or metalloid to those atoms.", "Electrons between the atoms, as in an electride, count as an atom's unless the density has a maximum there.", "The values leave out spin–orbit coupling."], "values": {"mean_charges_e": {"La": 1.48, "Pt": -4.45, "Al": 1.81, "Ge": -2.34}, "charges_of_unlike_sites_e": {"Al1": 1.76, "Al2": 1.72, "Al3": 1.94, "Ge1": -2.4, "Ge2": -2.27}, "mean_basin_volumes_Å3": {"La": 23.4, "Pt": 40.2, "Al": 8.6, "Ge": 34.4}}, "structure": {"cell": {"a": 4.229, "c": 53.462}, "sites": [["La", "6c", 0, 0, 0.4322], ["Pt", "3a", 0, 0, 0], ["Al", "6c", 0, 0, 0.047], ["Al", "6c", 0, 0, 0.1842], ["Al", "6c", 0, 0, 0.32], ["Ge", "6c", 0, 0, 0.136], ["Ge", "6c", 0, 0, 0.2693]], "relaxed_in": "r²SCAN", "starting_structure": "a calculated one, made by putting other elements into a structure from the Materials Project or the Crystallography Open Database and relaxing it with the learned potential PET-OMat"}, "ground_state": {"method": "r²SCAN", "program": "our DFT code", "energy_above_hull_meV_per_atom": 0, "magnetic_order": "none"}, "run_times": {"this_property": ["Our DFT code, r²SCAN single point with Bader charges (13 atoms, 361 k-points): 37 s on 4 vCPUs (AMD EPYC)."]}}